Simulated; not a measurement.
{"formula": "La2Pt3SnGe4", "space_group": "P-4m2", "property": "Bader charges", "method": {"name": "r²SCAN, with Bader's analysis of the density", "program": "our DFT code", "known_error": "In our tests on over 100 crystals, our DFT code's and VASP's mean charges of an element differed by 0.01 e in the median, and by about 0.3 e at most, in perchlorates, where our DFT code's match a calculation with all the electrons."}, "notes": ["Sites are numbered by element in the order of the structure's list, and are given only where an element's atoms differ by 0.05 e or more.", "A Bader charge is not an oxidation state: in a salt it's usually smaller, and in an alloy it also counts how the atoms share the space.", "Our own script averages the atoms' charges, and gives any maximum of the density on a bond between two like atoms of a non-metal or metalloid to those atoms.", "Electrons between the atoms, as in an electride, count as an atom's unless the density has a maximum there.", "The values leave out spin–orbit coupling."], "structure": {"cell": {"a": 4.431, "c": 10.414}, "sites": [["La", "2g", 0, 0.5, 0.2629], ["Pt", "1a", 0, 0, 0], ["Pt", "2g", 0, 0.5, 0.6156], ["Sn", "1b", 0.5, 0.5, 0], ["Ge", "1c", 0.5, 0.5, 0.5], ["Ge", "1d", 0, 0, 0.5], ["Ge", "2g", 0, 0.5, 0.8507]], "relaxed_in": "r²SCAN", "starting_structure": "a calculated one from the Alexandria database"}, "values": {"mean_charges_e": {"La": 1.61, "Pt": -1.23, "Sn": 0.19, "Ge": 0.07}, "charges_of_unlike_sites_e": {"Pt1": -1.1, "Pt2": -1.29, "Ge1": 0.27, "Ge2": 0.28, "Ge3": -0.13}, "mean_basin_volumes_Å3": {"La": 21.8, "Pt": 23.9, "Sn": 21.5, "Ge": 16.9}}, "ground_state": {"method": "r²SCAN", "program": "our DFT code", "energy_above_hull_meV_per_atom": 52, "magnetic_order": "none"}, "run_times": {"this_property": ["Our DFT code, r²SCAN single point with Bader charges (10 atoms, 432 k-points): 47 s on 4 vCPUs (AMD EPYC)."]}}